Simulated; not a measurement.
{"formula": "ScIn3S6", "space_group": "R3", "property": "lattice thermal conductivity", "of": {"temperature_K": 300}, "method": {"name": "the phonons' Boltzmann equation with three-phonon, four-phonon and isotope scattering, and wave-like tunnelling between branches, on forces from r²SCAN", "program": "The DFT code, phono3py 4.13 and FourPhonon 1.3, with our own scripts for the force constants", "known_error": "In our test of r²SCAN near 300 K on 44 crystals that are bonded in three dimensions, it lay typically 13% above single crystals' measured values and 50% above polycrystals', and one in ten was off by a factor of 2."}, "notes": ["The crystal is taken as perfectly ordered, and any mixing of its elements on one kind of site, as in a solid solution, would usually lower the conductivity, and greatly if their masses differ widely.", "The conductivity is a mean over directions, for the perfect lattice as it is at 0 K, whether or not that survives to this temperature.", "The force constants were fitted to the forces in 142 randomly displaced supercells, with Born charges found by perturbation theory with r²SCAN.", "The strongest bonds set the cubic forces' share, which says little of a loosely held atom.", "The carriers' medians are weighted by the heat that each mode carries, and that of the free path needn't be the product of the other two. These medians follow whichever modes still carry the heat, so more scattering can raise them.", "Branches are counted from the lowest at each wavevector.", "The phonons' mesh has 1,089 wavevectors, and a listed mode's share of the heat is that of all its equivalent wavevectors together. The modes nearest Γ also stand for the longer waves that the mesh misses, so their shares, and those of the lowest frequencies, depend on the mesh.", "Tunnelling between branches is in the conductivity, and is left out of the shares of the heat and of the medians.", "The grains' walls are taken to scatter every phonon. The values by axis within one grain have the bulk crystal's tunnelling.", "An element's sites are numbered in the order in which the structure lists them.", "Wavevectors q are in the reciprocal axes of the conventional cell.", "The remaining notes are on the crystal's structure and ground state.", "The gap in r²SCAN is typically 20 to 30% too narrow, by our tests."], "values": {"conductivity_W_per_m_K": 2.8, "conductivity_by_axis_W_per_m_K": {"a": 2.6, "b": 2.6, "c": 3.1}, "isotopically_pure_conductivity_W_per_m_K": 2.8, "conductivity_in_100_nm_grains_W_per_m_K": 1.7, "conductivity_by_axis_within_one_100_nm_grain_W_per_m_K": {"a": 1.7, "b": 1.7, "c": 1.9}, "frequency_below_which_heat_is_carried_in_100_nm_grains_cm-1": {"50%": 51, "90%": 126}, "percent_of_heat_by_the_lowest_three_branches_in_100_nm_grains": 68, "lattice_thermal_diffusivity_mm2_per_s": 1.6, "isochoric_heat_capacity_MJ_per_m3_K": 1.73, "heat_carriers": {"median_free_path_nm": 57, "median_speed_km_per_s": 2.4, "median_lifetime_ps": 19, "percent_of_heat_capacity_that_carries_half_the_heat": 0.36}, "frequency_below_which_heat_is_carried_cm-1": {"50%": 41, "90%": 108}, "percent_of_heat_by_frequency_cm-1": {"0 to 20": 7, "20 to 40": 43, "40 to 60": 28, "60 to 80": 6, "80 to 100": 4, "100 to 120": 6, "120 to 140": 2, "over 140": 5}, "percent_of_heat_by_branch": {"1": 17, "2": 32, "3": 32, "4": 1, "5": 1, "6": 2, "7 to 30": 15}, "modes_that_carry_the_most_heat": [{"branch": 3, "at": "q = (1/11, 0, 0)", "equivalent_wavevectors": 6, "frequency_cm-1": 29, "speed_km_per_s": 5.3, "lifetime_ps": 53, "percent_of_heat": 10.0}, {"branch": 3, "at": "q = (0, 0, 1/3)", "equivalent_wavevectors": 2, "frequency_cm-1": 33, "speed_km_per_s": 5.0, "lifetime_ps": 88, "percent_of_heat": 6.7}, {"branch": 2, "at": "q = (1/11, 0, 1/3)", "equivalent_wavevectors": 6, "frequency_cm-1": 23, "speed_km_per_s": 2.6, "lifetime_ps": 94, "percent_of_heat": 4.4}, {"branch": 3, "at": "q = (1/11, 0, 1/3)", "equivalent_wavevectors": 6, "frequency_cm-1": 42, "speed_km_per_s": 4.8, "lifetime_ps": 25, "percent_of_heat": 3.8}, {"branch": 2, "at": "q = (1/11, 0, 0)", "equivalent_wavevectors": 6, "frequency_cm-1": 14, "speed_km_per_s": 2.6, "lifetime_ps": 82, "percent_of_heat": 3.8}, {"branch": 2, "at": "q = (0, 1/11, 1/3)", "equivalent_wavevectors": 6, "frequency_cm-1": 23, "speed_km_per_s": 2.6, "lifetime_ps": 82, "percent_of_heat": 3.8}, {"branch": 3, "at": "q = (0, 1/11, 1/3)", "equivalent_wavevectors": 6, "frequency_cm-1": 41, "speed_km_per_s": 4.7, "lifetime_ps": 17, "percent_of_heat": 2.6}, {"branch": 3, "at": "q = (1/11, 1/11, 0)", "equivalent_wavevectors": 6, "frequency_cm-1": 49, "speed_km_per_s": 5.0, "lifetime_ps": 19, "percent_of_heat": 2.5}], "heat_capacity_weighted_anharmonic_linewidth_percent_of_frequency": 3.0, "cubic_forces_at_classical_thermal_displacements_percent_of_harmonic": 19, "four_phonon_percent_of_heat_carrying_phonons_scattering": 7, "tunnelling_percent_of_conductivity": 9}, "structure": {"cell": {"a": 6.57, "c": 17.694}, "sites": [["Sc", "3a", 0, 0, 0], ["In", "3a", 0, 0, 0.2049], ["In", "3a", 0, 0, 0.4971], ["In", "3a", 0, 0, 0.7025], ["S", "9b", 0.0022, 0.701, 0.0978], ["S", "9b", 0.0077, 0.3085, 0.5984]], "relaxed_in": "r²SCAN", "starting_structure": "a calculated one from the Alexandria database"}, "ground_state": {"method": "r²SCAN", "program": "dft", "energy_above_hull_meV_per_atom": 38, "magnetic_order": "none"}, "notes_on_the_results": {"notes": ["The conductivity would be 7% higher without four-phonon scattering, and unchanged in the relaxation-time approximation.", "Our own correction for the longest sound waves, which phono3py's mesh samples poorly, gives 15% of the conductivity.", "Tunnelling isn't calculated again for the mean values without four-phonon scattering, with one isotope of each element and in grains, but is held at 0.24 W/(m K).", "By the fitted force constants, the lowest optical mode at Γ is 72 cm⁻¹, moving the atoms mostly along c, with 88% of its kinetic energy on In (45% on In1 and 33% on In2); and the lowest mode of the waves that double the cell, at q = (0, 1/2, 1), is 55 cm⁻¹, with 76% of its kinetic energy on In (28% on In3 and 28% on In2) and 20% on S (11% on S2).", "A separate calculation of its harmonic spectrum, by frozen waves, found no imaginary mode at its own wavevectors."]}, "run_times": {"this_property": ["Drawing of randomly displaced supercells: 1 s on 4 vCPUs (AMD EPYC).", "r²SCAN single point, 114 runs: from 8 s (40 atoms, 9 k-points) to 37 s (50 atoms, 12 k-points) on 16 vCPUs, summing to 24 min.", "r²SCAN single point, 32 runs (30 atoms): from 17 s (9 k-points) to 31 s (12 k-points) on 4 vCPUs (AMD EPYC), summing to 13 min.", "r²SCAN DFPT permittivity and Born charges with their ground state (10 atoms, 4×4×4 k-mesh, further k-points of its own for the field's response): 85 s on 4 vCPUs (Intel Xeon 6975P-C).", "phono3py and FourPhonon, phonon Boltzmann transport with three-phonon scattering and randomly sampled four-phonon processes, after a fit of force constants to given forces (10 atoms, 1,089 three-phonon q-points): 5.7 min on 16 vCPUs (Intel Xeon).", "Together these used 8.8 vCPU-hours."]}}